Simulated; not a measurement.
{"formula": "Pr2Br5", "space_group": "P2_1/m", "property": "electric field gradients and quadrupole couplings", "method": {"name": "r²SCAN+rVV10", "program": "our DFT code", "known_error": "In our tests on 74 crystals, none a known magnet or with a U, 83 quadrupole couplings lay typically 10% from the measured ones, but small ones can be far off, and in four salts with nearly degenerate d orbitals Fe's Mössbauer splittings were mostly 1.6 to 3 times too large."}, "notes": ["The gradients are for atoms at rest. Vzz is the tensor's principal value of largest size. A coupling is the size of eQVzz/h, for the isotope's tabulated quadrupole moment Q (Stone, IAEA, INDC(NDS)-0833, 2021). A site's number counts its element's sites in the structure's order.", "The gradients are those of the magnetic state, whose order, uneven filling of the orbitals or slight distortion can give a site a gradient or an asymmetry that the structure's symmetry forbids. Where it makes a site's atoms differ, the largest is given. An NQR line leaves out the hyperfine field of that order, which would split it.", "Any hyperfine field from the 4f moments of Pr is left out.", "The remaining notes are on the crystal's structure and ground state.", "Pr is calculated as trivalent, with its 4f electrons held in the core, so their moment and levels are left out. Its PAW file is pslibrary's, regenerated with an added f projector that was set by agreement with VASP.", "r²SCAN+rVV10 can choose the wrong magnetic order, or give one to a crystal that really has none."], "caution": "Some of these results are doubtful; see the notes after them.", "structure": {"cell": {"a": 7.809, "b": 4.186, "c": 13.334, "beta": 91.17}, "sites": [["Pr", "2e", 0.0754, 0.25, 0.3404], ["Pr", "2e", 0.576, 0.25, 0.8387], ["Br", "2e", 0.149, 0.25, 0.1187], ["Br", "2e", 0.1711, 0.25, 0.7291], ["Br", "2e", 0.4568, 0.25, 0.3236], ["Br", "2e", 0.6509, 0.25, 0.0695], ["Br", "2e", 0.8072, 0.25, 0.51]], "relaxed_in": "r²SCAN+rVV10", "starting_structure": "a calculated one from the Materials Project"}, "values": {"sites": {"Pr1": {"Vzz_1e21_V_per_m2": null}, "Pr2": {"Vzz_1e21_V_per_m2": null}, "Br1": {"Vzz_1e21_V_per_m2": -2.46, "asymmetry": 0.46, "Vzz_axis": "along c (towards a neighbouring Pr)", "isotope": "79Br", "quadrupole_coupling_size_MHz": 18.4, "highest_NQR_line_MHz": 9.51}, "Br2": {"Vzz_1e21_V_per_m2": -15.4, "asymmetry": 0.65, "Vzz_axis": "at 89° to its shortest bond (to Pr)", "isotope": "79Br", "quadrupole_coupling_size_MHz": 115, "highest_NQR_line_MHz": 61.2}, "Br3": {"Vzz_1e21_V_per_m2": -2.18, "asymmetry": 0.89, "Vzz_axis": "at 19° to its shortest bond (to Pr)", "isotope": "79Br", "quadrupole_coupling_size_MHz": 16.2, "highest_NQR_line_MHz": 9.14}, "Br4": {"Vzz_1e21_V_per_m2": 7.23, "asymmetry": 0.86, "Vzz_axis": "at 49° to its shortest bond (to Pr)", "isotope": "79Br", "quadrupole_coupling_size_MHz": 54.0, "highest_NQR_line_MHz": 30.1}, "Br5": {"Vzz_1e21_V_per_m2": -7.08, "asymmetry": 0.79, "Vzz_axis": "along a", "isotope": "79Br", "quadrupole_coupling_size_MHz": 52.9, "highest_NQR_line_MHz": 29.0}}}, "ground_state": {"method": "r²SCAN+rVV10", "program": "our DFT code", "energy_above_hull_meV_per_atom": 0, "magnetic_order_without_4f_moments": "antiferromagnetic", "kind_of_order_is_decided_in_this_method": false}, "notes_on_the_results": {"notes": ["In 10²¹ V/m², Vzz comes out as −2.38 (asymmetry 0.54) at Pr1 and +6.17 (asymmetry 0.50) at Pr2. That isn't given as a value, since the 4f electrons are frozen as a round shell, which leaves out their own gradient.", "By Löwdin's projections, Br2's p orbital along the axis of Vzz holds 1.90 electrons, and the two across it 1.76 each on average; Br4's p orbital along the axis of Vzz holds 1.75 electrons, and the two across it 1.82 each on average; Br5's p orbital along the axis of Vzz holds 1.85 electrons, and the two across it 1.77 each on average. These counts move charge from anions to cations, so they compare only between sites with like neighbours, and to about 0.03 electron. In our tests an imbalance of under 0.2 electron followed the gradient poorly.", "Where the asymmetry is near 1, Vzz's sign and axis say little.", "The remaining notes are on the crystal's structure and ground state.", "The magnetic order is undecided, since the lowest states are too close to rank with confidence.", "The gap depends on the order: in r²SCAN+rVV10 and on the same k-points, another state, with a net moment of 1.0 μB per formula unit, has a gap that is 0.24 eV narrower.", "Where a spin is spread over several atoms, as here, the gap in r²SCAN+rVV10 was typically about half of HSE06's in our tests."]}, "run_times": {"this_property": ["Our DFT code, r²SCAN+rVV10 single point with electric field gradients (28 atoms, 48 k-points, spin-polarised): 63 s on 16 vCPUs (AMD EPYC).", "Our DFT code, r²SCAN+rVV10 single point (28 atoms, 48 k-points, spin-polarised): 83 s on 16 vCPUs (AMD EPYC).", "Together these used 39 vCPU-minutes."]}}